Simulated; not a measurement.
{"material": "amorphous SiO₂/largely crystalline HfO₂ with an oxide layer of 50% Ba and 50% Bi", "family": "dipole layers between amorphous silica and largely crystalline hafnia", "design": {"dopant": "Ba", "codopant": "Bi", "share": 50}, "added_cations_1e14_per_cm2": {"Ba": 3.63, "Bi": 3.63}, "method": "Learned potentials made this structure. NEP89 quenched the two films, and PET-MAD relaxed them, and then, with every mass set to 25 u, melted the middle of the stack at 5000 K, held it at 3200 K for 4.5 ps, cooled it to 1400 K in 9 ps and then to 100 K, and relaxed it. r²SCAN at 500 eV (PAW, Γ point, dipole correction) then relaxed it for up to 12 steps, towards 0.12 eV/Å. Atoms tagged 0 stayed where the potentials put them, and those tagged 2 moved as one body. The undoped stacks' and crystalline oxides' values were calculated beforehand in the DFT code, with the same PAW files. A threshold shift is the vacuum step of a blank, which is the same stack with a layer of HfO₂, less this stack's.", "check_against_measurements": "This method missed its check: for six elements, differences between mean shifts were 0.32 V off, where 0.25 was allowed and predicting no change gives 0.44. That supports a large change's direction, and not its size. The other quantities are unchecked. No measured shift was compared for Ba. No measured shift was compared for Bi.", "limits": "There is no silicon channel, gate metal or fixed charge, and the layer was put at the interface by hand. The potentials have no explicit long-range electrostatics. PET-MAD's energies favour large dipoles more than r²SCAN's do, so it probably exaggerates differences between layers. The slab's free faces can set its gap. The melt's height is fixed by an assumed volume for each oxide, which the added thickness mostly repeats.", "note": "This is one small glass. Its step scatters from glass to glass by 0.6 to 1.2 V, depending on the layer, so only the mean of many is a prediction. A state's shares are as the DFT code divides it among the atoms, and another division would give other shares.", "zero_of_the_shifts": "The blank only adds HfO₂ to HfO₂, which should shift nothing, yet its vacuum step lies 0.26 ± 0.05 V from that of the stack with no layer, for an unknown cause. So the zero of these shifts is unsure by about that much, and those from the blank were mostly more negative than the measured ones.", "threshold_shift_of_all_cells_V": {"mean": -1.156, "standard_error": 0.077, "cells": 127, "mean_from_the_stack_with_no_layer": -0.893}, "r2SCAN": {"vacuum_step_hafnia_less_silica_eV": -0.474, "slab_gap_eV": 3.641, "highest_filled_state_shares": {"O": 0.79, "Si": 0.01, "Hf": 0.02, "Ba": 0.0, "Bi": 0.17}, "lowest_empty_state_shares": {"O": 0.47, "Si": 0.01, "Hf": 0.05, "Ba": 0.04, "Bi": 0.43}, "threshold_shift_V": -1.383, "largest_force_left_eV_per_angstrom": 0.062, "dopants": {"Ba": {"effective_coordination_number": 6.59, "oxygen_bond_angstrom": 2.784, "share_of_its_oxygens_on_Si": 0.26, "share_of_its_oxygens_on_Hf": 0.7}, "Bi": {"effective_coordination_number": 3.75, "oxygen_bond_angstrom": 2.211, "share_of_its_oxygens_on_Si": 0.31, "share_of_its_oxygens_on_Hf": 0.62}}, "Si_O_Si_bridges": 46, "oxygens_on_one_Si": 5, "O_O_bonds": 0}, "structure_from_the_learned_potentials": {"cell_angstrom": [10.5, 10.5, 30.0], "elements": "O O Si O Si O O O O O Si Si O O O O O O O Si O O Si O O O O O Si O O O O Si O Si O Si O O Si O O O Si O O O Si O Si Si Si Si Si O O O O O O O O O Si Si Si Si O Si O Si Hf O O O Hf Hf O O O O O O Hf Hf O O O O O O O O O O O O O O O Hf Hf O O Hf Hf O O Hf Hf O O O Hf O O Hf Hf Hf O Hf O O O O O Hf O O Hf Hf O Hf O O O O Hf Hf O O Hf Hf Ba O O O O Ba O O Ba Bi O O Bi O Ba O Bi Bi", "tags": "000100110111100000111011001101010000010101100100101111111100111110000000112212212121222121111221222222112111122221221122112121122211211112121112111111111111111111", "positions_angstrom": [[3.497, 2.172, 6.432], [4.709, 10.22, 8.759], [0.591, 2.062, 8.794], [7.431, 2.572, 9.424], [2.102, 1.363, 6.442], [1.678, 7.81, 5.335], [0.814, 2.128, 10.393], [3.807, 4.361, 12.863], [9.574, 1.588, 8.451], [8.646, 0.649, 10.738], [6.876, 3.99, 9.884], [9.208, 5.355, 11.595], [5.595, 3.896, 10.859], [1.025, 2.388, 5.777], [9.637, 4.157, 6.525], [4.038, 8.484, 5.986], [7.383, 0.137, 8.401], [5.687, 0.768, 6.592], [4.593, 8.508, 10.875], [4.161, 4.466, 11.3], [10.143, 6.135, 10.472], [10.448, 8.305, 9.067], [4.574, 1.02, 9.751], [7.987, 4.705, 10.798], [1.365, 6.654, 7.715], [8.922, 6.267, 8.146], [8.109, 7.765, 10.281], [2.294, 7.749, 10.005], [2.509, 8.99, 6.092], [7.268, 0.996, 12.987], [2.26, 10.498, 5.567], [2.951, 3.7, 10.518], [4.19, 7.248, 8.363], [8.236, 1.189, 9.269], [9.948, 6.637, 5.8], [6.011, 10.142, 7.734], [7.526, 5.428, 6.106], [3.892, 7.388, 9.956], [5.747, 3.474, 6.507], [2.865, 1.524, 14.848], [4.978, 2.168, 7.047], [8.606, 9.229, 12.476], [10.151, 4.431, 12.444], [4.911, 2.234, 8.69], [9.001, 5.64, 6.654], [6.426, 7.806, 12.492], [5.216, 6.1, 6.467], [1.629, 1.094, 7.991], [2.264, 2.336, 11.085], [0.963, 3.523, 8.154], [7.928, 7.887, 11.923], [9.366, 7.141, 9.428], [5.687, 0.968, 12.614], [3.451, 2.828, 13.89], [4.948, 8.494, 12.486], [4.049, 6.005, 10.771], [8.696, 6.595, 12.547], [2.252, 2.394, 12.693], [6.573, 4.87, 8.56], [2.074, 9.091, 7.645], [3.876, 7.71, 13.372], [5.634, 1.024, 10.976], [9.88, 0.881, 13.21], [4.927, 2.151, 13.402], [8.651, 0.364, 12.347], [6.244, 4.941, 6.953], [4.938, 7.596, 6.995], [1.471, 7.997, 8.64], [6.199, 8.6, 7.267], [1.042, 6.544, 6.116], [1.518, 5.007, 5.832], [0.704, 3.779, 6.552], [9.893, 9.592, 20.47], [4.738, 5.069, 20.837], [6.373, 6.557, 22.85], [9.873, 4.034, 22.66], [6.473, 4.041, 20.518], [8.123, 5.442, 23.142], [8.119, 9.321, 24.596], [8.036, 0.126, 21.03], [6.373, 4.033, 22.658], [8.054, 5.374, 20.994], [2.873, 6.557, 22.852], [8.388, 8.202, 20.327], [4.622, 5.443, 23.142], [1.121, 0.194, 23.128], [8.126, 6.882, 24.662], [8.263, 2.869, 20.532], [9.872, 1.314, 22.842], [1.126, 8.239, 14.565], [6.023, 7.577, 19.593], [1.079, 6.321, 17.189], [8.594, 5.014, 15.385], [4.62, 9.322, 24.6], [4.623, 6.882, 24.665], [1.103, 5.264, 20.949], [6.37, 9.285, 22.647], [4.621, 4.068, 24.611], [9.873, 6.56, 22.84], [4.621, 1.626, 24.657], [9.873, 9.288, 22.645], [6.374, 8.032, 24.233], [2.014, 4.329, 16.622], [2.87, 5.069, 18.471], [2.873, 9.283, 22.646], [7.976, 6.641, 19.145], [9.848, 4.165, 20.526], [6.508, 5.159, 18.76], [5.107, 1.209, 16.744], [1.122, 5.442, 23.141], [9.873, 8.03, 24.227], [1.123, 4.068, 24.613], [1.122, 1.626, 24.659], [0.18, 3.516, 16.673], [2.873, 8.031, 24.233], [2.872, 1.309, 22.841], [6.654, 10.24, 18.83], [3.242, 0.817, 16.803], [9.873, 2.776, 24.24], [6.372, 2.775, 24.239], [3.144, 1.093, 10.489], [0.085, 1.803, 17.742], [8.121, 4.068, 24.615], [0.379, 2.844, 19.507], [2.871, 4.033, 22.657], [8.28, 7.393, 17.353], [9.653, 0.351, 18.97], [4.621, 0.193, 23.126], [1.118, 6.881, 24.663], [6.372, 1.31, 22.844], [7.734, 1.391, 19.219], [4.594, 6.249, 18.942], [8.122, 1.626, 24.661], [2.744, 9.422, 20.297], [1.175, 0.038, 21.044], [1.001, 5.053, 14.828], [0.762, 8.278, 19.776], [1.121, 9.321, 24.599], [1.317, 6.409, 19.259], [8.122, 0.196, 23.127], [5.959, 2.496, 19.406], [2.876, 0.028, 18.724], [6.452, 9.271, 20.526], [2.872, 2.775, 24.237], [1.669, 6.274, 12.593], [8.502, 2.141, 17.543], [9.805, 5.666, 19.113], [3.482, 9.429, 16.007], [3.145, 7.479, 19.704], [2.941, 2.819, 20.18], [0.764, 0.517, 16.303], [4.721, 6.904, 17.106], [6.274, 3.463, 16.546], [3.001, 7.508, 15.513], [3.481, 3.843, 15.259], [2.293, 2.502, 17.571], [1.186, 10.494, 14.277], [4.599, 10.126, 20.959], [6.121, 9.186, 16.634], [5.077, 10.019, 13.042], [9.915, 3.623, 14.559], [9.798, 6.767, 15.883]]}, "structure_after_r2SCAN": {"cell_angstrom": [10.5, 10.5, 30.0], "elements": "O O Si O Si O O O O O Si Si O O O O O O O Si O O Si O O O O O Si O O O O Si O Si O Si O O Si O O O Si O O O Si O Si Si Si Si Si O O O O O O O O O Si Si Si Si O Si O Si Hf O O O Hf Hf O O O O O O Hf Hf O O O O O O O O O O O O O O O Hf Hf O O Hf Hf O O Hf Hf O O O Hf O O Hf Hf Hf O Hf O O O O O Hf O O Hf Hf O Hf O O O O Hf Hf O O Hf Hf Ba O O O O Ba O O Ba Bi O O Bi O Ba O Bi Bi", "tags": "000100110111100000111011001101010000010101100100101111111100111110000000112212212121222121111221222222112111122221221122112121122211211112121112111111111111111111", "positions_angstrom": [[3.497, 2.172, 6.432], [4.709, 10.22, 8.759], [0.591, 2.062, 8.794], [7.46, 2.576, 9.435], [2.102, 1.363, 6.442], [1.678, 7.81, 5.335], [0.842, 2.095, 10.382], [3.874, 4.301, 12.799], [9.574, 1.588, 8.451], [8.691, 0.567, 10.689], [6.897, 3.993, 9.876], [9.279, 5.291, 11.538], [5.61, 3.858, 10.82], [1.025, 2.388, 5.777], [9.637, 4.157, 6.525], [4.038, 8.484, 5.986], [7.383, 0.137, 8.401], [5.687, 0.768, 6.592], [4.696, 8.471, 10.815], [4.184, 4.436, 11.24], [10.194, 6.084, 10.408], [10.448, 8.305, 9.067], [4.612, 1.01, 9.747], [7.989, 4.735, 10.782], [1.365, 6.654, 7.715], [8.922, 6.267, 8.146], [8.142, 7.717, 10.278], [2.315, 7.766, 9.999], [2.509, 8.99, 6.092], [7.405, 0.996, 12.933], [2.26, 10.498, 5.567], [2.967, 3.677, 10.456], [4.19, 7.248, 8.363], [8.236, 1.189, 9.269], [9.948, 6.637, 5.8], [6.011, 10.142, 7.734], [7.526, 5.428, 6.106], [3.907, 7.376, 9.946], [5.747, 3.474, 6.507], [3.05, 1.36, 14.656], [4.978, 2.168, 7.047], [8.577, 9.159, 12.484], [10.222, 4.301, 12.297], [4.911, 2.234, 8.69], [9.001, 5.64, 6.654], [6.482, 7.61, 12.454], [5.216, 6.1, 6.467], [1.629, 1.094, 7.991], [2.293, 2.322, 11.056], [0.963, 3.523, 8.154], [7.984, 7.788, 11.915], [9.394, 7.118, 9.422], [5.83, 0.89, 12.538], [3.58, 2.732, 13.776], [5.058, 8.402, 12.418], [4.055, 5.974, 10.722], [8.835, 6.539, 12.524], [2.288, 2.395, 12.655], [6.573, 4.87, 8.56], [2.074, 9.091, 7.645], [3.945, 7.634, 13.245], [5.737, 0.944, 10.905], [10.045, 0.698, 13.094], [5.045, 2.092, 13.244], [8.747, 0.278, 12.293], [6.244, 4.941, 6.953], [4.938, 7.596, 6.995], [1.471, 7.997, 8.64], [6.199, 8.6, 7.267], [1.042, 6.544, 6.116], [1.518, 5.007, 5.832], [0.704, 3.779, 6.552], [10.136, 9.375, 20.167], [4.976, 4.847, 20.517], [6.617, 6.332, 22.528], [10.117, 3.809, 22.338], [6.708, 3.811, 20.198], [8.367, 5.217, 22.82], [8.362, 9.096, 24.274], [8.268, -0.085, 20.704], [6.617, 3.808, 22.336], [8.285, 5.151, 20.676], [3.116, 6.332, 22.529], [8.63, 7.987, 20.009], [4.866, 5.218, 22.82], [1.365, -0.03, 22.806], [8.37, 6.657, 24.34], [8.494, 2.657, 20.18], [10.116, 1.089, 22.52], [1.261, 8.062, 14.405], [6.263, 7.335, 19.319], [1.276, 6.127, 16.932], [8.772, 4.762, 15.168], [4.864, 9.097, 24.277], [4.866, 6.656, 24.343], [1.338, 5.046, 20.644], [6.614, 9.06, 22.324], [4.865, 3.843, 24.289], [10.117, 6.335, 22.518], [4.864, 1.401, 24.334], [10.117, 9.063, 22.322], [6.617, 7.807, 23.91], [2.2, 4.11, 16.425], [3.102, 4.86, 18.196], [3.116, 9.058, 22.323], [8.205, 6.412, 18.868], [10.087, 3.939, 20.211], [6.737, 4.933, 18.44], [5.371, 0.973, 16.432], [1.365, 5.217, 22.818], [10.117, 7.805, 23.905], [1.367, 3.844, 24.29], [1.366, 1.401, 24.336], [0.356, 3.307, 16.47], [3.116, 7.806, 23.911], [3.115, 1.084, 22.518], [6.882, 9.998, 18.505], [3.509, 0.614, 16.558], [10.116, 2.551, 23.918], [6.616, 2.55, 23.916], [3.201, 1.077, 10.511], [0.307, 1.559, 17.48], [8.365, 3.843, 24.292], [0.624, 2.593, 19.247], [3.114, 3.808, 22.335], [8.487, 7.186, 17.073], [9.879, 0.114, 18.659], [4.864, -0.032, 22.804], [1.361, 6.656, 24.34], [6.616, 1.084, 22.522], [7.946, 1.158, 18.898], [4.833, 6.032, 18.655], [8.366, 1.401, 24.338], [2.986, 9.199, 20.012], [1.415, -0.169, 20.726], [1.216, 4.769, 14.604], [1.008, 8.068, 19.487], [1.365, 9.096, 24.276], [1.554, 6.206, 18.987], [8.366, -0.029, 22.805], [6.175, 2.26, 19.101], [3.131, -0.187, 18.448], [6.693, 9.049, 20.209], [3.116, 2.55, 23.914], [1.716, 6.174, 12.493], [8.72, 1.888, 17.221], [10.04, 5.442, 18.811], [3.668, 9.237, 15.758], [3.388, 7.269, 19.394], [3.194, 2.56, 19.908], [0.956, 0.283, 16.023], [4.947, 6.741, 16.82], [6.525, 3.266, 16.231], [3.177, 7.3, 15.375], [3.724, 3.673, 15.16], [2.493, 2.262, 17.322], [1.42, 10.27, 14.047], [4.845, 9.912, 20.646], [6.382, 8.972, 16.291], [5.292, 9.913, 12.979], [10.108, 3.36, 14.371], [9.968, 6.528, 15.637]]}, "run_times": ["melt and quench of 2 cells with the learned potential PET-MAD, 64 runs (162 atoms): 2,281 to 5,493 s each on 4 vCPUs (AMD EPYC, Intel Xeon).", "r²SCAN relaxation, 128 runs (162 atoms): 98 to 1,058 s each on 16 vCPUs (AMD EPYC, Intel Xeon).", "HSE06 single point, 4 runs (162 atoms): 398 to 1,083 s each on 16 vCPUs (AMD EPYC, Intel Xeon)."]}